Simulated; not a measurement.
{"formula": "NbOF3", "space_group": "Cmcm", "property": "point defect", "of": {"defect": "interstitial Nb"}, "method": {"name": "r²SCAN+rVV10 supercell at one k-point, searched from several starting structures in PBEsol, corrected for its size, and set against HSE06's band edges", "program": "VASP 6.6.1, with our DFT code for the band edges and the permittivity, and pydefect 0.10.1 for the correction"}, "notes": ["Charges from +5 to +1 were calculated, in a supercell of 80 atoms whose images lie 11.1 Å apart. There, at one mean-value k-point, away from Γ, VASP relaxed eleven defect structures with PBEsol, and then, with r²SCAN+rVV10, the best at each charge that the defect held. A relaxation stops, often at its first step in the second functional, once it is predicted to gain under 4 meV more in the first or 8 meV in the second, and that gain is counted. One that runs out of steps may have up to 50 meV left. The size correction (after Kumagai and Oba) uses a static permittivity of 5 to 161 by axis.", "Each charge's spin was chosen at a k-point that splits degenerate levels, and in PBEsol unless another came close there, so a higher one may be the true one. Only its likeliest places were calculated, so a lower one may have been missed. Only the nearest neighbours are listed, so longer bonds may be left out. In such a compound of Nb, HSE06's gap may be too wide as well as too narrow, and the levels' depths err with it. The edges' error also passes into the formation energies of charged states, and of those with a shallow or localised carrier.", "The remaining notes are on the crystal's structure and ground state.", "In a wide-gap oxide of Ti, V, Nb, Ta, Mo or W, the gap in r²SCAN+rVV10 is typically 0 to 15% below the measured edge of absorption, by our tests."], "caution": "Some of these results are doubtful; see the notes after them.", "structure": {"cell": {"a": 8.184, "b": 5.575, "c": 5.615}, "sites": [["Nb", "4c", 0, 0.2236, 0.25], ["O", "4a", 0, 0, 0], ["F", "4b", 0, 0.5, 0], ["F", "8g", 0.224, 0.2902, 0.25]], "relaxed_in": "r²SCAN+rVV10", "starting_structure": "a calculated one from the Open Quantum Materials Database"}, "values": {"host_band_gap_eV": 4.04, "stable_charges": [5, 4, 3], "further_charges_may_be_stable": true, "transition_levels": [{"charges": "+5/+4", "above_valence_band_eV": 3.1, "below_conduction_band_eV": 0.94, "kind": "electron localised at the defect"}, {"charges": "+4/+3", "above_valence_band_eV": null, "below_conduction_band_eV": null}], "growth_for_these_energies": {"favours_the_defect": "most", "chemical_potentials_from_elements_at_0_K_eV": {"Nb": -1.06}, "in_equilibrium_with": ["solid Nb₂F₅ from the Materials Project", "solid Nb₂O₂F₃ from the Materials Project"]}, "opposite_growth": {"chemical_potentials_from_elements_at_0_K_eV": {"Nb": -8.12}, "in_equilibrium_with": ["O₂ gas at 1000 K and 1 bar", "solid NbF₅ from the Materials Project"], "adds_to_formation_energy_eV": 7.06}, "unpaired_electrons": {"+5": 0, "+4": 1}, "capture_of_a_carrier": {"charge_before": 4, "captures": "hole", "zero_phonon_line_eV": 3.1, "relaxation_energy_eV": 1.3, "mean_phonon_energy_meV": 66, "huang_rhys_factor": 19.7, "classical_barrier_to_nonradiative_capture_eV": 0.62, "emission_peak_if_radiative_eV": 1.8, "emission_width_at_300_K_eV": 0.75}}, "ground_state": {"method": "r²SCAN+rVV10", "program": "our DFT code", "energy_above_hull_meV_per_atom": 0, "magnetic_order": "none"}, "notes_on_the_results": {"notes": ["Aligned by the mean electrostatic potential, HSE06's valence-band top lies 0.71 eV below r²SCAN+rVV10's, and its conduction-band bottom 0.36 eV above r²SCAN+rVV10's, whose gap is 2.98 eV with the supercell's settings. Unless it is said below, a deep level stays put while those edges move, so its depth changes by that edge's shift.", "At the level (+5/+4) the electron is localised on a single Nb (one with 6 F and 2 O neighbours). Its energy is taken from the orbital that it fills, in the distorted cell with that orbital empty, since r²SCAN would spread it out, and moves with the conduction-band bottom from r²SCAN to HSE06. The level (+4/+3) isn't given: a further electron may well be held like the one before it, but this method can't show how deeply. It isn't known whether the defect can turn negative.", "At a charge of +5, it has 6 F at 1.91 to 2.13 Å and 2 O at 2.08 Å, and 3 F atoms have moved 0.7 to 1.0 Å off their sites. At a charge of +4 the defect has the localised electron. 80% of its orbital is on one Nb. The Nb's 6 bonds to F, of 1.91 to 2.13 Å, change by between −0.02 and +0.08 Å, and its 2 bonds to O, of 2.08 Å, lengthen by 0.12 Å.", "At a charge of +3 it or the atoms near it can rearrange, but the best such structure that was found misses being stable by 0.49 eV where it comes nearest: it has 6 F at 2.03 to 2.23 Å and 2 O at 2.11 Å, and 3 F atoms have moved 0.9 Å off their sites.", "From its element at 0 K, whatever else that would form, it costs 1.06 eV less.", "At a charge of +4 the defect can capture a hole from the valence-band top, which frees 3.10 eV. The atoms then move, by 2.6 amu^½ Å in mass-weighted distance, and give 1.30 eV to phonons, so the emission peaks at 1.80 eV. Of that relaxation, 0.65 eV is the correction for the cell's size, mostly for the ions' polarisation beyond it. The motion and its forces are only those within the cell. By the forces that set off that motion, the phonons' mean energy is 66 meV, and so the Huang–Rhys factor is 20. That makes the band 0.69 eV wide at half its height in the cold, and 0.75 eV at 300 K. The two states' parabolas cross 0.62 eV up, which is the classical barrier to capture without light. Any error in HSE06's gap passes into these energies. Stiff modes rule the phonons' mean energy, so the Huang–Rhys factor is a lower bound. This isn't the light of a transition within Nb's own d or f shells, which wasn't calculated. The hole is taken from its band's edge, though by this method it first traps itself in this crystal, by 0.98 eV, which would lower the zero-phonon line by as much. In our tests in GaN, this method's emission peaks were 0.15 to 0.9 eV too low.", "Where Nb has a partly filled d or f shell, its levels are less sure, since r²SCAN misplaces such a shell. At a charge of +5 the correction for the cell's size is 1.1 eV. It takes the charge as a point, and hasn't been tested here at so high a charge, so what rests on that state is less sure than usual.", "These further numbers aren't settled. By r²SCAN+rVV10's own states, at +5, +4 and +3, without the trapped one, the metastable (+4/+3) lies 0.66 eV below the conduction-band bottom, and (+5/+3) lies 0.31 eV below the conduction-band bottom.", "Whether a charge more negative than +3 is stable isn't known, since that turns on an energy that this method can't give.", "These numbers aren't settled, and are only for information. With the Fermi level at the valence-band top, the formation energy came out at −11.98 eV or less at a charge of +3, −8.03 eV or less at +2, −4.04 eV or less at +1 and 0.00 eV or less at 0. A bound isn't a run's energy, but that of the next charge with a weakly bound carrier added.", "F₂ and O₂ are taken as no richer than at 1000 K and 1 bar, and all else is at 0 K. With the Fermi level less than 3.99 eV above the valence-band top its energy is below zero, so it would form until it had pushed the Fermi level back."], "on_the_method": {"known_error": "This sort of defect wasn't checked systematically, but donors' levels deeper than 0.1 eV were 0.4 eV from measured ones on average, and anion vacancies' 0.6 eV; formation energies were 0.5 eV off for Schottky and Frenkel pairs, nearly all in halides, and a like calculation of neutral oxygen vacancies was 0.8 eV off."}}, "run_times": {"this_property": ["Our DFT code, r²SCAN single point, 2 runs (10 atoms): 5 s (72 k-points) and 8 s (300 k-points) on 4 vCPUs (AMD EPYC).", "Our DFT code, r²SCAN single point with band energies, 2 runs (10 atoms, 72 k-points): 7 s (bands at 4 k-points) and 9 s (bands at 92 k-points) on 4 vCPUs (AMD EPYC).", "Our DFT code, HSE06 single point (10 atoms, 48 k-points): 16 s on 16 vCPUs (AMD EPYC).", "Our DFT code, r²SCAN single point with band energies (10 atoms, 180 k-points, bands at 4 k-points): 6 s on 4 vCPUs (AMD EPYC).", "Our DFT code, r²SCAN DFPT Γ-point phonons, permittivity and Born charges with their ground state (10 atoms, 72 k-points, further k-points of its own for the field's response): 31 s on 16 vCPUs (AMD EPYC).", "pydefect, finite-size charge corrections, 20 runs: 2 to 11 s each on 4 vCPUs, summing to 63 s.", "Its runs, timed or not, include those on the perfect crystal, and any on an element, but not those behind its hull of competing phases."]}}